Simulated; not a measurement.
{"formula": "Ni7Au", "space_group": "Fm-3m", "property": "magnetic ground state among collinear orders", "method": {"name": "r²SCAN", "program": "dft", "known_error": "On metals of V to Ni other than oxides and halides in our tests, it told rightly whether a magnet has a net moment or is an antiferromagnet in 82 of 96, made strong magnets' net moments 14% too large on average, and gave moments to 13 of 22 that have no magnetic order. Its competing phases and elements may have used any of our builds. Put on one zero, their energies agreed within 0.13 meV per atom in nine of ten, but about one magnetic run in fifty ended in another state."}, "notes": ["The moments are spins alone, and a site's is that within a sphere whose radius is about 0.4 of its atom's shortest bond.", "A label such as Ni1 counts that element's sites, in the structure's order.", "The values with spin–orbit coupling rest on a further run, with no atom moved and the spins started along c. All the others leave it out.", "Moments that are too large can reverse the polarisation's sign, as they do in iron.", "In our tests r²SCAN made most magnetic metals' net moments too large, a few by over half. A weak moment can be several times too large, and even a large one may not be real."], "caution": "Some of these results are doubtful; see the notes after them.", "structure": {"cell": {"a": 7.161}, "sites": [["Ni", "4a", 0, 0, 0], ["Ni", "24d", 0, 0.25, 0.25], ["Au", "4b", 0.5, 0.5, 0.5]], "relaxed_in": "r²SCAN", "starting_structure": "a calculated one from the Alexandria database"}, "values": {"magnetic_order": "ferromagnetic", "kind_of_order_is_decided_in_this_method": true, "net_moment_μB_per_formula_unit": 5.07, "magnetisation_T": 0.64, "site_moments_μB": {"Ni1": 0.87, "Ni2": 0.76, "Au": 0.12}, "spin_polarisation_at_fermi_level_percent": -75, "with_spin_orbit": {"sizes_of_spin_moments_μB": {"Ni": 0.79}, "net_spin_moment_μB_per_formula_unit": 5.2}, "without_it_on_the_same_k_points": {"sizes_of_spin_moments_μB": {"Ni": 0.8}, "net_spin_moment_μB_per_formula_unit": 5.2}, "list_of_orders": [{"order": "parallel spins", "energy_meV_per_magnetic_atom": 0}, {"order": "spins opposed in 1/4 of the Ni1–Ni2 pairs at 2.53 Å and half of the Ni2–Ni2 pairs at 3.58 Å", "energy_meV_per_magnetic_atom": 49}, {"order": "spins opposed in 1/3 of the Ni1–Ni2 pairs at 2.53 Å and 1/3 of the Ni2–Ni2 pairs at 3.58 Å", "energy_meV_per_magnetic_atom": 72}]}, "ground_state": {"method": "r²SCAN", "program": "dft", "energy_above_hull_meV_per_atom": 99}, "notes_on_the_results": {"notes": ["By their coarse meshes of k-points, the list's energies can be several meV off.", "The polarisation is averaged over about 0.1 eV, and is negative since it favours the minority spin.", "This is the lowest state found from 11 collinear starts. The list's distances and energies, per Ni, are from rougher runs with fewer k-points, on the structure relaxed from parallel spins. With the two compared states relaxed and with the full k-points, the best other state lies 48 meV per Ni higher. The list leaves out further states, from +80 up."]}}